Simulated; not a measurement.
{"formula": "Mg6Se5S", "space_group": "C2/m", "property": "point defect", "of": {"defect": "N on Se's site", "site": ["Se", "4g", 0, 0.3331, 0]}, "method": {"name": "r²SCAN supercell at one k-point, searched from several starting structures in PBEsol, corrected for its size, and set against HSE06's band edges", "program": "VASP 6.6.1, with our DFT code for the band edges and the permittivity, and pydefect 0.10.1 for the correction", "known_error": "Twenty-four acceptors' levels were 0.26 eV from measured ones on average, and mostly too deep; formation energies were 0.5 eV off for Schottky and Frenkel pairs, nearly all in halides, and a like calculation of neutral oxygen vacancies was 0.8 eV off."}, "notes": ["Aligned by the mean electrostatic potential, HSE06's valence-band top lies 0.34 eV below r²SCAN's, and its conduction-band bottom 0.10 eV below r²SCAN's, whose gap is 2.54 eV with the supercell's settings. Unless it is said below, a deep level stays put while those edges move, so its depth changes by that edge's shift.", "The remaining notes are on the crystal's structure and ground state.", "The gap in r²SCAN is typically 20 to 30% too narrow, by our tests."], "caution": "Some of these results are doubtful; see the notes after them.", "structure": {"cell": {"a": 6.65, "b": 11.519, "c": 6.648, "beta": 109.47}, "sites": [["Mg", "4i", 0.2573, 0, 0.7463], ["Mg", "8j", 0.2447, 0.3375, 0.7469], ["Se", "2a", 0, 0, 0], ["Se", "4g", 0, 0.3331, 0], ["Se", "4h", 0, 0.1669, 0.5], ["S", "2d", 0, 0.5, 0.5]], "relaxed_in": "r²SCAN", "starting_structure": "a calculated one from the Alexandria database"}, "values": {"host_band_gap_eV": 2.78, "stable_charges": null, "transition_levels": [{"charges": "+2/+1", "above_valence_band_eV": null, "below_conduction_band_eV": null}, {"charges": "+1/-1", "above_valence_band_eV": null, "below_conduction_band_eV": null}], "formation_energy_with_fermi_level_at_valence_band_top_eV": {"+2": 1.48, "+1": null, "-1": 2.56}, "formation_energy_with_fermi_level_in_mid_gap_eV": 1.17, "growth_for_these_energies": {"favours_the_defect": "most", "chemical_potentials_from_elements_at_0_K_eV": {"N": -1.03, "Se": -2.1}, "in_equilibrium_with": ["the phases into which the crystal would decompose, in its place", "N₂ gas at 1000 K and 1 bar", "solid MgSe from the Materials Project", "solid Mg₃N₂ from the Materials Project"]}, "unpaired_electrons": {"+2": 1, "+1": 0, "-1": 0}}, "ground_state": {"method": "r²SCAN", "program": "our DFT code", "energy_above_hull_meV_per_atom": 16, "magnetic_order": "none"}, "notes_on_the_results": {"notes": ["Charges from +3 to −1 were calculated, in a supercell of 48 atoms whose images lie 10.2 Å apart. There, at one mean-value k-point, away from Γ, VASP relaxed 18 defect structures with PBEsol, and then, with r²SCAN, the best at each charge that the defect held. A relaxation stops, often at its first step in the second functional, once it is predicted to gain under 4 meV more in the first or 8 meV in the second, and that gain is counted. One that runs out of steps may have up to 50 meV left. The size correction (after Kumagai and Oba) uses a static permittivity of 17.1 to 17.2 by axis. Of three sites it is on the one that is lowest at a charge of −1, by 0.01 and 0.15 eV in PBEsol. Its other charges were started only there, and on another site its levels may differ.", "At a charge of −1, it has 6 Mg at 2.23 to 2.26 Å, where Se had 6 Mg at 2.70 to 2.77 Å. At a charge of +2, with one unpaired electron and 73% of the atoms' spin on one N and one S, it has 1 S at 1.64 Å and 3 Mg at 2.11 to 2.23 Å, where Se had 6 Mg at 2.70 to 2.77 Å (of which 3 Mg are now 3.38 to 3.59 Å away), and lies 0.9 Å off the site, and one S atom has moved 3.3 Å towards the defect's site.", "At a charge of +1 it or the atoms near it can rearrange, but the best such structure that was found misses being stable by 0.63 eV where it comes nearest: it has 1 S at 1.70 Å and 3 Mg at 2.07 Å, where Se had 6 Mg at 2.70 to 2.77 Å (of which 3 Mg are now 3.32 to 3.44 Å away), and lies 0.9 Å off the site, and one S atom has moved 3.1 Å towards the defect's site.", "These energies put the crystal 16 meV per atom above its competing phases of other formulas, which is within the functional's error, so it is taken as level with them, which narrows the chemical potentials' range or fixes them.", "The following capture's numbers are only for information, and aren't settled, since one of its two states is never stable. At a charge of 0 the defect can capture an electron from the conduction-band bottom, which frees 2.59 eV. The atoms then move, by 2.1 amu^½ Å in mass-weighted distance, and give 0.53 eV to phonons, so the emission peaks at 2.06 eV. Of that relaxation, 0.21 eV is the correction for the cell's size, mostly for the ions' polarisation beyond it. The motion and its forces are only those within the cell. By the forces that set off that motion, the phonons' mean energy is 33 meV, and so the Huang–Rhys factor is 16. That makes the band 0.31 eV wide at half its height in the cold, and 0.41 eV at 300 K. The two states' parabolas cross 2.0 eV up, which is the classical barrier to capture without light. Any error in HSE06's gap passes into these energies. This capture is at the level (0/−1), 0.19 eV above the valence-band top and 2.59 eV below the conduction-band bottom. That isn't among the levels above, since the state at a charge of 0 misses being stable by 0.17 eV where it comes nearest. In that state the hole traps itself. 32% of its orbital is on one Se, with 34% in all on three more Se nearby. The first Se's 6 bonds to Mg, of 2.69 to 2.82 Å, lengthen by between 0.05 and 0.24 Å.", "The closed shell at a charge of +1 came out unstable beside a stable open one, from whose structure it wasn't started. So a lower form or spin of it may have been missed, and its energy and levels aren't settled.", "These numbers aren't settled, and are only for information. The charges that came out stable are +2 and −1. With the Fermi level at the valence-band top, the formation energy came out at 2.47 eV at a charge of +1. Counted from the valence-band top, the runs put the level (+2/−1) at 0.36 eV.", "With the Fermi level at the valence-band top, the formation energy is 2.80 eV at a charge of +3 and 2.37 eV at 0. By these runs those charges are never stable, and in a larger cell the defect may not keep +3.", "N₂ is taken as no richer than at 1000 K and 1 bar, and all else is at 0 K. With the Fermi level less than 0.21 eV below the conduction-band bottom its energy is below zero, so it would form until it had pushed the Fermi level back.", "Only the nearest neighbours are listed, so longer bonds may be left out. HSE06 often makes so wide a gap too narrow, by a few tenths of an eV or, in the widest, by over 2 eV, so levels may lie further from one edge or both than is given, and one just inside the true gap may be missed. The edges' error also passes into the formation energies of charged states, and of those with a shallow or localised carrier."]}, "run_times": {"this_property": ["Our DFT code, r²SCAN single point (12 atoms, 36 k-points): 6 s on 4 vCPUs (AMD EPYC).", "Our DFT code, HSE06 single point with band energies (12 atoms, 36 k-points, bands at 2 k-points): 66 s on 16 vCPUs (AMD EPYC).", "Our DFT code, r²SCAN single point with band energies (12 atoms, 100 k-points, bands at 4 k-points): 13 s on 4 vCPUs (AMD EPYC).", "Our DFT code, r²SCAN DFPT Γ-point phonons, permittivity and Born charges with their ground state (12 atoms, 4×4×4 k-mesh, further k-points of its own for the field's response): 51 s on 16 vCPUs (AMD EPYC).", "pydefect, finite-size charge corrections, 25 runs: 2 to 3 s each on 4 vCPUs, summing to 51 s.", "Its runs, timed or not, include those on the perfect crystal, and any on an element, but not those behind its hull of competing phases."]}}